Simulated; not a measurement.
{"formula": "BaAg2HfF8", "space_group": "P2/m", "property": "band gap under pressure", "method": {"name": "r²SCAN, from cells of slightly less and more volume with the shape and atoms relaxed, at 0 K", "program": "dft", "known_error": "In our tests of r²SCAN on nine mostly stiff crystals without moments, the gap's dE/d ln V was on average 1.0 eV from the measured one and its dE/dP 7 meV per GPa, though a soft crystal's error per GPa can be many times that."}, "notes": ["The slopes leave out spin–orbit coupling, which can change them.", "The remaining notes are on the crystal's structure and ground state.", "r²SCAN puts Cu's and Ag's filled d levels too high, so such a compound's gap is typically 1 to 2 eV too narrow, and can close."], "caution": "Some of these results are doubtful; see the notes after them.", "values": {"gap_slope_with_pressure_meV_per_GPa": 3.4, "gap_slope_with_log_volume_eV": -0.12, "least_direct_gap_slope_with_log_volume_eV": -0.15, "hydrostatic_bulk_modulus_GPa": 34.3}, "structure": {"cell": {"a": 4.454, "b": 7.858, "c": 5.586, "beta": 95.83}, "sites": [["Ag", "2i", 0, 0.2472, 0], ["Ba", "1g", 0.5, 0, 0.5], ["Hf", "1h", 0.5, 0.5, 0.5], ["F", "2m", -0.0207, 0, 0.2459], ["F", "2n", 0.1121, 0.5, 0.2834], ["F", "4o", 0.3922, 0.3061, 0.7121]], "relaxed_in": "r²SCAN", "starting_structure": "a calculated one from the Alexandria database"}, "ground_state": {"method": "r²SCAN", "program": "dft", "energy_above_hull_meV_per_atom": 97, "band_gap_eV": 2.84, "band_gap_with_spin_orbit_eV": 2.78, "magnetic_order": "none"}, "notes_on_the_results": {"notes": ["With 2% less and more volume (steps of 0.02 in ln V), and the shape and atoms relaxed, the pressure changes by +0.73 and −0.65 GPa, which is a bulk modulus of 34.3 GPa. Each 1% of volume changes a by 0.46%, b by 0.06% and c by 0.40%, and the angles too.", "The r²SCAN gap changes by +4 meV when squeezed and by −1 meV when stretched, so dE/d ln V is −0.12 eV and dE/dP is 3.4 meV per GPa. The two sides differ, so that slope is rough.", "The least direct gap changes by +4 meV when squeezed and by −2 meV when stretched, so its dE/d ln V is −0.15 eV and its dE/dP is 4.3 meV per GPa.", "A slope of under 1 eV in the volume is within the method's error, so even its sign is unsure."]}, "run_times": {"this_property": ["r²SCAN relaxation in a fixed cell, 7 runs (12 atoms, 216 k-points): from 8 s (1 step) to 22 s (5 steps) on 16 vCPUs (AMD EPYC), summing to 1.9 min.", "r²SCAN single point with band energies, 3 runs (12 atoms, 48 k-points): from 22 s to 25 s (both of those: bands at 75 k-points) on 4 vCPUs (AMD EPYC), summing to 71 s.", "Together these used 35 vCPU-minutes."]}}